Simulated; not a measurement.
{"material": "amorphous Sn₇₄In₁₉Si₇ oxide", "nominal_atomic_percent": {"In": 6.54, "O": 65.58, "Si": 2.41, "Sn": 25.47}, "how_its_cells_were_made": "The learned potential PET-MAD-S 1.6 cooled 6 melts of about 99 atoms (starting temperature 3100 to 3700 K) at 69 to 82 K/ps, with its pressure corrected to DFT's, to 45% of their starting temperature, and then to 300 K in a few ps. VASP, in r²SCAN+rVV10 without spin, then relaxed each glass's atoms and volume at 0 K. Springs kept the hot anions from pairing. So fast a quench leaves more disorder than a real glass has, and the composition may really crystallise or unmix.", "cell": "Number 4 of 6. One cell's values scatter about the glass's.", "atoms_in_the_cell": {"In": 6, "O": 65, "Si": 3, "Sn": 25}, "structure": {"method": "A learned potential's quench, last relaxed in r²SCAN+rVV10 by our DFT code.", "cubic_cell_side_angstrom": 10.782, "positions_angstrom": {"In": [[8.28, 10.59, 1.14], [8.15, 4.66, 7.67], [9.15, 7.2, 10.4], [3.58, 1.68, 10.3], [6.07, 7.29, 4.6], [0.18, 2.17, 2.47]], "O": [[6.67, 0.83, 1.91], [6.51, 2.93, 3.6], [8.1, 2.9, 9.12], [3.88, 4.22, 3.83], [3.91, 10.43, 9.56], [4.27, 7.09, 3.56], [0.72, 2.99, 6.78], [9.81, 1.06, 5.36], [4.46, 7.32, 0.24], [5.39, 4.81, 1.52], [4.81, 7.1, 6.24], [1.95, 8.36, 0.51], [2.19, 8.96, 3.2], [5.22, 1.56, 5.89], [9.78, 10.67, 10.44], [5.59, 9.39, 4.9], [2.35, 6.12, 2.19], [8.22, 6.13, 2.47], [8.66, 4.11, 5.61], [7.79, 3.62, 1.49], [3.94, 2.47, 1.47], [1.45, 3.74, 1.89], [1.32, 5.04, 4.55], [10.39, 3.85, 9.19], [9.74, 8.56, 1.22], [1.31, 0.41, 1.82], [6.37, 3.72, 7.1], [4.89, 6.33, 8.71], [9.85, 9.47, 4.09], [8.03, 9.64, 6.74], [10.71, 7.1, 3.53], [4.72, 9.49, 1.52], [7.53, 0.25, 4.43], [1.42, 1.81, 4.23], [3.92, 4.5, 6.36], [10.11, 0.77, 7.99], [2.23, 0.57, 7.59], [6.98, 7.59, 10.73], [5.68, 8.75, 8.27], [8.14, 7.47, 4.9], [1.78, 2.7, 9.96], [5.74, 1.72, 10.51], [9.95, 3.98, 3.43], [10.4, 5.34, 0.74], [5.6, 4.22, 9.69], [9.39, 0.78, 2.71], [6.38, 5.23, 4.68], [10.73, 8.42, 6.53], [0.33, 6.76, 9.5], [2.05, 5.37, 8.13], [10.04, 5.93, 6.96], [2.08, 7.2, 5.81], [4.28, 0.69, 3.49], [9.15, 8.43, 8.7], [1.42, 10.76, 9.85], [4.12, 2.57, 8.43], [8.1, 5.47, 9.8], [1.62, 10.25, 5.28], [3.06, 4.88, 10.54], [6.95, 0.76, 7.9], [10.05, 2.29, 0.53], [7.37, 9.08, 2.48], [7.18, 6.7, 7.38], [2.31, 8.68, 8.27], [7.19, 10.15, 10.19]], "Si": [[5.62, 7.27, 7.62], [2.49, 10.2, 8.69], [9.14, 0.19, 4.21]], "Sn": [[3.39, 4.37, 1.81], [0.5, 5.37, 2.62], [5.81, 10.29, 3.08], [2.43, 0.22, 3.54], [1.14, 7.18, 7.71], [10.62, 4.32, 5.66], [5.99, 2.67, 1.55], [8.52, 10.37, 8.63], [8.89, 7.9, 3.05], [0.82, 1.1, 6.22], [5.92, 5.91, 10.66], [1.14, 4.89, 9.97], [3.35, 7.9, 1.85], [3.27, 5.81, 4.94], [3.91, 4.57, 8.43], [8.82, 7.76, 6.77], [5.47, 9.06, 10.31], [8.96, 3.88, 10.7], [7.89, 4.45, 3.56], [0.9, 8.48, 4.73], [0.61, 9.72, 0.63], [0.13, 1.72, 9.55], [5.37, 3.46, 5.26], [6.17, 2.45, 8.69], [6.44, 0.02, 6.11]]}}, "density": {"method": "The volume that VASP's r²SCAN+rVV10 gave after the learned potential's quench.", "known_error": "It was 4% from the measured density (root mean square) in 45 oxide glasses and dense films.", "g_per_cm3": 6.33}, "thermal_conductivity": {"method": "Calculated by the harmonic theory of Allen and Feldman, in r²SCAN+rVV10 without spin, by our plane-wave PAW DFT code. That relaxed the cell's atoms again at its volume, to 0.003 eV/Å, and found its force constants by perturbation theory, at 500 eV and Γ. They were interpolated to 4×4×4 wavevectors, with the long-ranged forces of the Born charges. A mode's diffusivity sums its couplings to the others by the heat flux, and we gave that sum's delta function a Gaussian's standard deviation of 1.1 meV, which is four spacings of the lower half of the modes. The modes have Bose–Einstein statistics, and the structure is frozen at every temperature. Anharmonicity, the long free paths of sound waves, any electrons' heat and a film's interfaces are left out.", "known_error": "It usually reads low, and it failed its check on films. For about 55 bulk oxide glasses at room temperature, it gave a median 0.8 of the measured value, and 0.65 to 1.1 for eight in ten. About a quarter of those were measured as diffusivities, which we multiplied by our own heat capacities. For 19 oxide and nitride films the median was 0.8 too, but that range was 0.5 to 1.6, and it predicted the changes between one laboratory's films no better than assuming none. In–Zn and In–Ga–Zn oxides read 0.45 to 0.75, and no oxide of Hf or Zr could be checked. Other temperatures are nearly unchecked, and the cold values can be much lower still, as Si₃N₄'s was at 100 K.", "at_300_k_w_per_m_k": 0.766, "along_x_y_and_z_at_300_k_w_per_m_k": [0.776, 0.728, 0.793], "by_temperature_w_per_m_k": {"100 K": 0.417, "150 K": 0.555, "200 K": 0.651, "250 K": 0.718, "300 K": 0.766, "400 K": 0.824, "500 K": 0.856, "600 K": 0.875}}, "dielectric_response": {"method": "Perturbation theory in r²SCAN+rVV10 by our DFT code, on a shifted 2×2×2 mesh, with the ions' part from the harmonic modes at Γ. One soft mode can dominate that part in a cell.", "known_error": "These weren't themselves checked against measurements. In 356 oxide cells both constants were a median 2% above those of a method in VASP, whose static constant erred by about 25% against measured oxides. That one was 1.6 to 1.8 times too high for five of nine films with much La or Zr, and only 0.4 to 0.6 of the four highest measured constants, those of Nb₂O₅, SrTa₂O₆, LaLuO₃ and a bismuth borate.", "electronic_dielectric_constant": 4.19, "static_dielectric_constant": 13.9, "mean_born_charges_e": {"In": 3.36, "O": -2.04, "Si": 3.36, "Sn": 4.1}}, "run_times": ["r²SCAN+rVV10 relaxation, perturbation theory with a field and Allen–Feldman sums in our DFT code (99 atoms): 578 s on 16 vCPUs (AMD EPYC)."]}